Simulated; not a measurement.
{"formula": "Pd4PtAu5", "space_group": "P-1", "property": "plasma frequency and Fermi velocity", "method": {"name": "r²SCAN", "program": "The DFT code and BoltzTraP2 26.3.1", "known_error": "In our tests on 28 metals, its plasma frequencies missed the measured ones by 13% in the median and were mostly too high, most of all in the magnets Fe and FeSn, at 1.7 and 2.6 times the measured."}, "notes": ["BoltzTraP2 interpolated the bands from 13776 irreducible k-points. The sums over the Fermi surface are at 300 K, without spin–orbit coupling. The plasma frequency is Drude's, unscreened. All electrons are taken to have one mean free path λ, which isn't calculated. Correlations that make electrons heavier are left out."], "structure": {"cell": {"a": 4.913, "b": 5.68, "c": 6.352, "alpha": 77.11, "beta": 75.05, "gamma": 73.37}, "sites": [["Pd", "2i", 0.201, 0.298, 0.5996], ["Pd", "2i", 0.4028, 0.0981, 0.197], ["Pt", "1a", 0, 0, 0], ["Au", "1c", 0, 0.5, 0], ["Au", "2i", 0.2004, 0.8034, 0.6026], ["Au", "2i", 0.3933, 0.6039, 0.2036]], "relaxed_in": "r²SCAN", "starting_structure": "a calculated one from the Alexandria database"}, "values": {"plasma_frequency_eV": 4.68, "rms_fermi_velocity_1e5_m_per_s": 4.63, "resistivity_times_mean_free_path_1e-16_ohm_m2": 12.7, "lowest_plasma_frequency_eV": 3.99, "highest_plasma_frequency_eV": 5.15, "resistivity_times_mean_free_path_along_best_axis_1e-16_ohm_m2": 11.1, "resistivity_times_mean_free_path_along_worst_axis_1e-16_ohm_m2": 15.2}, "ground_state": {"method": "r²SCAN", "program": "dft", "energy_above_hull_meV_per_atom": 30, "magnetic_order": "none"}, "notes_on_the_results": {"notes": ["The plasma frequency is 5.15 eV at 19° from [1−1−1], 4.82 at 6° from [01−1] and 3.99 at 6° from a, with a root mean square of 4.68. On their own k-mesh, these sums have 0.63 states per eV and atom at the Fermi level.", "The resistivity times λ is 11.1 × 10⁻¹⁶ Ω m² at 13° from c, 12.4 at 13° from the normal to the ac plane and 15.2 at 12° from a, with a harmonic mean of 12.7."]}, "run_times": {"this_property": ["r²SCAN single point with band energies, 29 runs (10 atoms, 288 k-points): from 13 s (bands at 217 k-points) to 69 s (bands at 918 k-points) on 16 vCPUs, summing to 16 min.", "BoltzTraP2, band interpolation and Boltzmann transport, 3 runs (10 atoms, 9 bands): from 17 s (217 irreducible k-points) to 32 s (1,732 irreducible k-points) on 4 vCPUs (AMD EPYC), summing to 69 s.", "BoltzTraP2, band interpolation and Boltzmann transport, 2 runs (10 atoms, 9 bands): 1.7 min (5,050 irreducible k-points) and 8.9 min (13,776 irreducible k-points) on 32 vCPUs.", "Together these used 10 vCPU-hours."]}}